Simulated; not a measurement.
{"formula": "IrS4", "space_group": "P2_1/c", "property": "lattice thermal conductivity", "of": {"temperature_K": 300}, "method": {"name": "the phonons' Boltzmann equation with three-phonon, four-phonon and isotope scattering but none by electrons, and wave-like tunnelling between branches, on forces from r²SCAN+rVV10", "program": "The DFT code, phono3py 4.13 and FourPhonon 1.3, with our own scripts for the force constants", "known_error": "In our test on six metals, against the lattice's part in published calculations that have the electrons' scattering, three came within 15% and three were about 2 to 4 times too high, and four carbides and nitrides that we checked for their high values were 4 to 9 times too high."}, "notes": ["The conductivity is a mean over directions, for the perfect lattice as it is at 0 K, whether or not that survives to this temperature.", "The force constants were fitted to the forces in 142 randomly displaced supercells, without the long-range forces of Born charges, which need a gap.", "Across weak bonds the value is the least sure: in three layered crystals, other random supercells moved it by 11 to 24%, and the ratio of the best direction to the worst by up to 37%.", "The strongest bonds set the cubic forces' share, which says little of a loosely held atom.", "The carriers' medians are weighted by the heat that each mode carries, and that of the free path needn't be the product of the other two. These medians follow whichever modes still carry the heat, so more scattering can raise them.", "The carriers' speed along a direction is only its part that way, and the figures that name no direction are of the mean.", "Branches are counted from the lowest at each wavevector.", "The phonons' mesh has 1,053 wavevectors, and a listed mode's share of the heat is that of all its equivalent wavevectors together. The modes nearest Γ also stand for the longer waves that the mesh misses, so their shares, and those of the lowest frequencies, depend on the mesh.", "Tunnelling between branches is in the conductivity, and is left out of the shares of the heat and of the medians.", "The grains' walls are taken to scatter every phonon. The values by axis within one grain include tunnelling.", "An element's sites are numbered in the order in which the structure lists them.", "The heat capacity and the diffusivity too are the vibrations' alone.", "The supercells' electrons are smeared by 0.2 eV, which weakens any anomaly that comes from the Fermi surface.", "Wavevectors q are in the reciprocal axes of the conventional cell.", "The values leave out spin–orbit coupling."], "caution": "Some of these results are doubtful; see the notes after them.", "structure": {"cell": {"a": 7.002, "b": 4.664, "c": 6.499, "beta": 118.69}, "sites": [["Ir", "2a", 0, 0, 0], ["S", "4e", 0.1947, 0.171, 0.8129], ["S", "4e", 0.2854, 0.6764, 0.1893]], "relaxed_in": "r²SCAN+rVV10", "starting_structure": "a calculated one from the Alexandria database"}, "values": {"conductivity_W_per_m_K": 14, "conductivity_by_axis_W_per_m_K": {"a": 6.2, "b": 18, "c": 21}, "principal_conductivities_W_per_m_K": [1.8, 18, 21], "isotopically_pure_conductivity_W_per_m_K": 14, "conductivity_in_100_nm_grains_W_per_m_K": 6.4, "conductivity_by_axis_within_one_100_nm_grain_W_per_m_K": {"a": 3.0, "b": 8.1, "c": 11}, "frequency_below_which_heat_is_carried_in_100_nm_grains_cm-1": {"50%": 62, "90%": 124}, "percent_of_heat_by_the_lowest_three_branches_in_100_nm_grains": 75, "lattice_thermal_diffusivity_mm2_per_s": 7.1, "isochoric_heat_capacity_MJ_per_m3_K": 1.93, "heat_carriers": {"median_free_path_nm": 120, "median_speed_km_per_s": 2.9, "median_lifetime_ps": 38, "percent_of_heat_capacity_that_carries_half_the_heat": 1.3}, "heat_carriers_along_the_best_direction": {"median_speed_km_per_s": 2.8, "median_lifetime_ps": 30, "percent_of_heat_capacity_that_carries_half_the_heat": 0.93}, "heat_carriers_along_the_worst_direction": {"median_speed_km_per_s": 1.3, "median_lifetime_ps": 85, "percent_of_heat_capacity_that_carries_half_the_heat": 0.12}, "frequency_below_which_heat_is_carried_cm-1": {"50%": 43, "90%": 98}, "percent_of_heat_by_frequency_cm-1": {"0 to 40": 39, "40 to 60": 27, "60 to 80": 16, "80 to 100": 8, "100 to 120": 3, "120 to 140": 3, "over 140": 4}, "percent_of_heat_by_branch": {"1": 24, "2": 30, "3": 31, "4": 5, "5": 4, "6": 1, "7 to 30": 3}, "modes_that_carry_the_most_heat": [{"branch": 3, "at": "q = (1/9, 1/13, 0)", "equivalent_wavevectors": 4, "frequency_cm-1": 30, "speed_km_per_s": 4.8, "lifetime_ps": 110, "percent_of_heat": 2.5}, {"branch": 3, "at": "q = (0, 1/13, 0)", "equivalent_wavevectors": 2, "frequency_cm-1": 29, "speed_km_per_s": 5.1, "lifetime_ps": 140, "percent_of_heat": 2.2}, {"branch": 3, "at": "q = (0, 0, 1/9)", "equivalent_wavevectors": 2, "frequency_cm-1": 30, "speed_km_per_s": 5.0, "lifetime_ps": 120, "percent_of_heat": 1.9}, {"branch": 3, "at": "q = (1/9, 0, −1/9)", "equivalent_wavevectors": 2, "frequency_cm-1": 30, "speed_km_per_s": 5.0, "lifetime_ps": 110, "percent_of_heat": 1.8}, {"branch": 2, "at": "q = (1/9, 1/13, −1/9)", "equivalent_wavevectors": 4, "frequency_cm-1": 25, "speed_km_per_s": 3.1, "lifetime_ps": 150, "percent_of_heat": 1.5}, {"branch": 2, "at": "q = (0, 1/13, 1/9)", "equivalent_wavevectors": 4, "frequency_cm-1": 26, "speed_km_per_s": 3.1, "lifetime_ps": 160, "percent_of_heat": 1.5}, {"branch": 3, "at": "q = (1/9, 1/13, −1/9)", "equivalent_wavevectors": 4, "frequency_cm-1": 42, "speed_km_per_s": 5.1, "lifetime_ps": 56, "percent_of_heat": 1.5}, {"branch": 3, "at": "q = (0, 1/13, 1/9)", "equivalent_wavevectors": 4, "frequency_cm-1": 42, "speed_km_per_s": 5.1, "lifetime_ps": 53, "percent_of_heat": 1.4}], "heat_capacity_weighted_anharmonic_linewidth_percent_of_frequency": 1.2, "cubic_forces_at_classical_thermal_displacements_percent_of_harmonic": 15, "four_phonon_percent_of_heat_carrying_phonons_scattering": 3, "tunnelling_percent_of_conductivity": 1}, "ground_state": {"method": "r²SCAN+rVV10", "program": "dft", "energy_above_hull_meV_per_atom": 57, "magnetic_order": "none"}, "notes_on_the_results": {"notes": ["Its phonons live so long that scattering by electrons, which is left out, may well dominate. So the conductivity may be several times too high, and fall too fast with temperature.", "The direction of the lowest principal value lies 1° from the normal to b and c.", "In r²SCAN+rVV10 the crystal has no gap, or one of under 0.1 eV. Heat that electrons carry, which is most of a good metal's, is left out, and so is their scattering of phonons. In our test, InAs, InSb and black phosphorus, whose calculated gaps are under 0.1 eV, came within 13% of their measured conductivities. Cu, TiC and θ-TaN came within 15% of the lattice's part in published calculations that have that scattering, but W was 4 times as high. Al was about 2 to 3.5 times as high as published even without it. TiN, HfN, TaC and NbC, which were checked for their high values, were 4 to 9 times as high as published lattice parts.", "The conductivity would be 4% higher without four-phonon scattering, and 6% lower in the relaxation-time approximation.", "Our own correction for the longest sound waves, which phono3py's mesh samples poorly, gives 9% of the conductivity.", "By the fitted force constants, the lowest optical mode at Γ is 98 cm⁻¹, with 83% of its kinetic energy on Ir and 17% on S (14% on S2); and the lowest mode of the waves that double the cell, at q = (1/2, 0, 0), is 17 cm⁻¹, moving the atoms mostly along b, with 60% of its kinetic energy on Ir and 40% on S (20% on S1 and 20% on S2). Under 40 cm⁻¹ the fit can be off by tens of cm⁻¹, and can hide a weak instability. A mode can be low because its atoms are heavy, so these shares needn't show which atom is held most loosely.", "A separate calculation of its harmonic spectrum, by frozen waves, found no imaginary mode at its own wavevectors.", "The remaining notes are on the crystal's structure and ground state.", "The crystal's relaxation moved far from the starting structure."]}, "run_times": {"this_property": ["Drawing of randomly displaced supercells: 1 s on 4 vCPUs (AMD EPYC).", "r²SCAN+rVV10 single point, 146 runs: from 10 s (30 atoms, 3×3×3 k-mesh) to 34 s (40 atoms, 48 k-points) on 16 vCPUs (AMD EPYC), summing to 46 min.", "phono3py and FourPhonon, phonon Boltzmann transport with three-phonon scattering and randomly sampled four-phonon processes, after a fit of force constants to given forces (10 atoms, 1,053 three-phonon q-points): 13 min on 16 vCPUs (AMD EPYC).", "Together these used 16 vCPU-hours."]}}